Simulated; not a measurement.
{"formula": "Rb2IrNb3O12", "space_group": "R-3m", "property": "band gap", "method": {"name": "HSE06, without phonons or spin–orbit coupling", "program": "dft", "known_error": "In our tests HSE06 and r²SCAN disagreed on which magnets are half-metals, as on Co₂MnSi and Co₂FeSi, and we have no test of one spin's gap against measurement."}, "notes": ["HSE06 exaggerates a metal's splitting of the spins, and can make a half-metal of one that really has no such gap, or no moments.", "The calculation keeps the crystal's symmetry, so it could miss a gap that needs orbitals or charges to order, or atoms to pair.", "Spin–orbit coupling, which is left out, can open a gap in a partly filled 4d or 5d shell.", "An atomic sphere holds only a third to three quarters of a 4d or 5d ion's spin.", "The remaining notes are on the crystal's structure and ground state.", "Without a U, r²SCAN can turn an insulating oxide or halide with moments into a metal.", "The magnetic orders were compared without spin–orbit coupling, which is strong on Ir, and can change which is lowest.", "r²SCAN can give a metal moments that are too large, or that the real one lacks, and can choose the wrong order."], "caution": "The crystal's structure or ground state is in some doubt; see the notes after the results.", "values": {"band_gap_eV": 0.0, "gap_of_one_spin_eV": 1.9, "sizes_of_the_largest_moments_within_atomic_spheres_μB": {"Ir": 0.84, "O": 0.12}}, "structure": {"cell": {"a": 7.379, "c": 17.891}, "sites": [["Rb", "6c", 0, 0, 0.3826], ["Ir", "3a", 0, 0, 0], ["Nb", "9d", 0.5, 0, 0.5], ["O", "18h", 0.1209, 0.8791, 0.94], ["O", "18h", 0.1254, 0.8746, 0.1884]], "relaxed_in": "r²SCAN", "starting_structure": "a calculated one from the Alexandria database"}, "ground_state": {"method": "r²SCAN", "program": "dft", "energy_above_hull_meV_per_atom": 40, "band_gap_eV": 0.0, "band_gap_with_spin_orbit_eV": 0.0, "magnetic_order": "ferromagnetic"}, "notes_on_the_results": {"notes": ["It is a half-metal in HSE06: the minority spin has a gap of 1.90 eV, with the Fermi level about 0.8 eV above the gap's lower edge.", "In r²SCAN it is a half-metal too.", "The remaining notes are on the crystal's structure and ground state.", "The Ir ions lie on a symmetry axis and, by a rough count from the net moment, may have their d level partly filled. Uniform strains that split it led to no clearly lower state, but no run started from a Jahn–Teller distortion that alternates from ion to ion. So r²SCAN could have missed a gap that needs such a distortion, or an order of the orbitals or charges.", "The ground state's Fermi level lies about 0.2 eV below a gap of about 0.4 eV, with 1 hole between them for every 18 atoms.", "Spin–orbit coupling takes the ground state's density of states at the Fermi level from 0.32 to 0.16 per eV per atom."]}, "run_times": {"this_property": ["HSE06 single point with band energies (18 atoms, 4×4×4 k-mesh, bands at 5 k-points, spin-polarised): 1.8 min on 16 vCPUs (Intel Xeon).", "HSE06 single point with band energies (18 atoms, 4×4×4 k-mesh, bands at 5 k-points, spin-polarised): 85 s on 32 vCPUs (Intel Xeon).", "PBEsol+U single point, 6 runs (18 atoms, 2×2×2 k-mesh, spin-polarised): 8 to 15 s each on 4 vCPUs (Intel Xeon), summing to 72 s.", "PBEsol+U search for the lowest filling of the orbitals (18 atoms, 2×2×2 k-mesh, spin-polarised, light settings): 34 s on 4 vCPUs (Intel Xeon).", "Together these used 81 vCPU-minutes."]}}